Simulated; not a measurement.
{"formula": "C12H14O4S3", "space_group": "P-1", "property": "band gap", "method": {"name": "HSE06, without phonons or spin–orbit coupling, but for the values that name the coupling", "program": "dft", "known_error": ""}, "notes": ["HSE06's band edges were sought on its k-mesh, at points where the ground state's bands lie at or near their edges, and where its own levels pointed to a narrower gap. So a place that symmetry doesn't fix is usually taken from those bands, and is only rough.", "Coordinates of k are in the reciprocal axes of the conventional cell."], "structure": {"cell": {"a": 7.171, "b": 8.544, "c": 11.456, "alpha": 83.34, "beta": 90.24, "gamma": 68.6}, "sites": [["C", "2i", 0.0379, 0.0314, 0.1547], ["C", "2i", 0.1648, 0.0228, 0.2631], ["C", "2i", 0.177, 0.293, 0.7253], ["C", "2i", 0.2112, 0.5493, 0.598], ["C", "2i", 0.2021, 0.1285, 0.7126], ["C", "2i", 0.2157, 0.3829, 0.6202], ["C", "2i", 0.2505, 0.6078, 0.4871], ["C", "2i", 0.266, 0.2794, 0.5281], ["C", "2i", 0.2944, 0.5052, 0.3963], ["C", "2i", 0.3047, 0.3395, 0.416], ["C", "2i", 0.3149, 0.3312, 0.9482], ["C", "2i", 0.4786, 0.3783, 0.8883], ["H", "2i", 0.0112, 0.1476, 0.0944], ["H", "2i", 0.0922, 0.1291, 0.3122], ["H", "2i", 0.1016, 0.9226, 0.1068], ["H", "2i", 0.1962, 0.9042, 0.3207], ["H", "2i", 0.1803, 0.6294, 0.6673], ["H", "2i", 0.2504, 0.7354, 0.4718], ["H", "2i", 0.2594, 0.4002, 0.0234], ["H", "2i", 0.3076, 0.0291, 0.2349], ["H", "2i", 0.3236, 0.5542, 0.3097], ["H", "2i", 0.3421, 0.2599, 0.3462], ["H", "2i", 0.3611, 0.1957, 0.9763], ["H", "2i", 0.426, 0.5123, 0.8532], ["H", "2i", 0.3967, 0.6492, 0.0482], ["H", "2i", 0.536, 0.3023, 0.8168], ["O", "2i", 0.0147, 0.5693, 0.8234], ["O", "2i", 0.0375, 0.6892, 0.0896], ["O", "2i", 0.3041, 0.8079, 0.7546], ["O", "2i", 0.3079, 0.9639, 0.9241], ["S", "2i", 0.0951, 0.3878, 0.8559], ["S", "2i", 0.2105, 0.9535, 0.8163], ["S", "2i", 0.2698, 0.0781, 0.5732]], "relaxed_in": "r²SCAN+rVV10", "starting_structure": "a measured one from the Crystallography Open Database"}, "values": {"band_gap_eV": 3.39, "gap_type": "indirect", "valence_top_at": "zone-boundary point k = (0, 0, 0.5)", "conduction_bottom_at": "zone-boundary point k = (0.5, 0, −0.5)", "least_direct_gap_eV": 3.47, "least_direct_gap_at": "near k = (0.21, 0.2, −0.29)", "band_gap_with_spin_orbit_eV": 3.39}, "ground_state": {"method": "r²SCAN+rVV10", "program": "dft", "energy_above_hull_meV_per_atom": 204, "band_gap_eV": 2.75, "magnetic_order": "none"}, "notes_on_the_results": {"notes": ["Spin–orbit coupling doesn't change the gap in r²SCAN on this structure, and so is taken not to change HSE06's.", "The remaining notes are on the crystal's structure and ground state.", "Its volume ends 7% smaller than in the measured structure from which it began. The calculation leaves out thermal and zero-point expansion."]}, "run_times": {"this_property": ["HSE06 single point with band energies (66 atoms, 18 k-points, bands at 7 k-points): 1.7 min on 32 vCPUs (Intel Xeon).", "r²SCAN single point, 2 runs (66 atoms): 36 s (18 k-points) and 44 s (80 k-points) on 16 vCPUs (Intel Xeon).", "r²SCAN single point with band energies, 3 runs (66 atoms, 18 k-points): from 21 s (bands at 15 k-points) to 81 s (bands at 94 k-points) on 16 vCPUs (Intel Xeon), summing to 2.7 min.", "r²SCAN+SOC single point with band energies (66 atoms, 18 k-points, with a search for the band edges over many further k-points): 60 s on 16 vCPUs (Intel Xeon).", "Together these used 2.2 vCPU-hours.", "Of these, the runs added for a study of the band edges with spin–orbit coupling (methods run: r²SCAN, r²SCAN+SOC) used 80 vCPU-minutes.", "A calculation may also rest on runs that weren't added for it."]}}